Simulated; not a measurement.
{"formula": "Sr2CaRuO6", "space_group": "I4/m", "property": "magnetic moments under pressure", "method": {"name": "r²SCAN, from cells of slightly less and more volume with the shape and atoms relaxed, at 0 K", "program": "dft", "known_error": "In our tests of r²SCAN on three strongly magnetic metals, the net moment's fall with pressure was within 12% of the measured one in two of them, but three times too small in YFe₂, and in 29 crystals whose d ln m/d ln V was 1 or more, another meta-GGA found no magnetic order in half, and typically differed by a factor of two in the rest."}, "notes": ["The remaining notes are on the crystal's structure and ground state.", "Without a U, r²SCAN can turn an insulating oxide or halide with moments into a metal.", "r²SCAN can give a metal moments that are too large, or that the real one lacks, and can choose the wrong order."], "caution": "Some of these results are doubtful; see the notes after them.", "values": {"log_moment_slope_with_log_volume": 0.19, "hydrostatic_bulk_modulus_GPa": 124}, "structure": {"cell": {"a": 5.668, "c": 8.423}, "sites": [["Sr", "4d", 0, 0.5, 0.25], ["Ca", "2a", 0, 0, 0], ["Ru", "2b", 0, 0, 0.5], ["O", "4e", 0, 0, 0.2678], ["O", "8h", 0.2075, 0.3388, 0]], "relaxed_in": "r²SCAN", "starting_structure": "a calculated one from the Open Quantum Materials Database"}, "ground_state": {"method": "r²SCAN", "program": "dft", "energy_above_hull_meV_per_atom": 7, "magnetic_order": "antiferromagnetic", "kind_of_order_is_decided_in_this_method": false}, "notes_on_the_results": {"notes": ["With 2% less and more volume (steps of 0.02 in ln V), and the shape and atoms relaxed, in the same magnetic order, the pressure changes by +2.59 and −2.37 GPa, which is a bulk modulus of 124 GPa. Each 1% of volume changes a by 0.37% and c by 0.25%.", "The integral of the spin density's size, which is 0.21 μB per atom, changes by −0.37% when squeezed and by +0.37% when stretched, so d ln m/d ln V is 0.19.", "Its elastic constants didn't settle whether the structure is mechanically stable, and these results are for it with its symmetry kept.", "The remaining notes are on the crystal's structure and ground state.", "The crystal lies 7 meV per atom above another structure of this formula, one from Alexandria in space group P2_1/c.", "The magnetic order is undecided, since the lowest states are too close to rank with confidence.", "The Ru ions lie on a symmetry axis and, by a rough count from the net moment, may have their d level partly filled. Uniform strains that split it led to no clearly lower state, but no run started from a Jahn–Teller distortion that alternates from ion to ion. So r²SCAN could have missed a gap that needs such a distortion, or an order of the orbitals or charges.", "The ground state leaves out spin–orbit coupling, which is strong on Ru, and can change or remove the moments, and with them the order and any gap."]}, "run_times": {"this_property": ["r²SCAN relaxation in a fixed cell, 5 runs (20 atoms, 360 k-points, spin-polarised): from 12 s (1 step) to 27 s (3 steps) on 16 vCPUs (AMD EPYC), summing to 1.7 min."]}}